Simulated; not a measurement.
{"formula": "CaTcO4Br", "space_group": "C2/m", "property": "band gap", "method": {"name": "HSE06, without phonons or spin–orbit coupling, but for the values that name the coupling", "program": "dft", "known_error": "In our tests on 25 oxides of early transition metals to which it gave 2 to 4 eV, HSE06 missed the measured gap, mostly an edge of absorption, by 0.4 eV on average, and was usually too wide."}, "notes": ["HSE06's band edges were sought on its k-mesh, at points where the ground state's bands lie at or near their edges, and where its own levels pointed to a narrower gap. So a place that symmetry doesn't fix is usually taken from those bands, and is only rough.", "Coordinates of k are in the reciprocal axes of the conventional cell."], "caution": "The crystal's structure or ground state is in some doubt; see the notes after the results.", "values": {"band_gap_eV": 2.71, "gap_type": "indirect", "valence_top_at": "zone-boundary point k = (1, 0, −0.5)", "conduction_bottom_at": "Γ", "least_direct_gap_eV": 2.83, "least_direct_gap_at": "near k = (0.22, 0, −0.06)", "band_gap_with_spin_orbit_eV": 2.67}, "structure": {"cell": {"a": 10.317, "b": 7.305, "c": 9.74, "beta": 117.48}, "sites": [["Ca", "4i", 0.1895, 0, 0.2033], ["Tc", "4i", 0.3759, 0, 0.6734], ["O", "4i", 0.2708, 0, 0.4765], ["O", "4i", 0.443, 0, 0.2827], ["O", "8j", 0.1627, 0.3099, 0.2502], ["Br", "4i", 0.117, 0, 0.8857]], "relaxed_in": "r²SCAN", "starting_structure": "a calculated one from the Alexandria database"}, "ground_state": {"method": "r²SCAN", "program": "dft", "energy_above_hull_meV_per_atom": 3, "band_gap_eV": 1.99, "magnetic_order": "none"}, "notes_on_the_results": {"notes": ["The gap with spin–orbit coupling is HSE06's, less the 0.04 eV that the coupling takes from the gap in r²SCAN on this structure.", "The remaining notes are on the crystal's structure and ground state.", "The crystal's relaxation moved far from the starting structure."]}, "run_times": {"this_property": ["HSE06 single point with band energies (14 atoms, 45 k-points, bands at 7 k-points): 43 s on 16 vCPUs (Intel Xeon).", "r²SCAN+SOC single point with band energies (14 atoms, 40 k-points, with a search for the band edges over many further k-points): 22 s on 16 vCPUs (Intel Xeon).", "Together these used 17 vCPU-minutes.", "Of these, the runs added for a study of the band edges with spin–orbit coupling (methods run: r²SCAN+SOC) used 5.9 vCPU-minutes.", "A calculation may also rest on runs that weren't added for it."]}}